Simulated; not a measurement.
{"formula": "AgCo2F6", "space_group": "P-1", "property": "electric field gradients and quadrupole couplings", "method": {"name": "r²SCAN+U (U = 2.3 eV on Co)", "program": "dft", "known_error": "In our tests on 74 crystals, none a known magnet or with a U, 83 quadrupole couplings lay typically 10% from the measured ones, but small ones can be far off, and in four salts with nearly degenerate d orbitals Fe's Mössbauer splittings were mostly 1.6 to 3 times too large."}, "notes": ["The gradients are for atoms at rest. Vzz is the tensor's principal value of largest size. A coupling is the size of eQVzz/h, for the isotope's tabulated quadrupole moment Q (Stone, IAEA, INDC(NDS)-0833, 2021). A site's number counts its element's sites in the structure's order.", "The gradients are those of the magnetic state, whose order, uneven filling of the orbitals or slight distortion can give a site a gradient or an asymmetry that the structure's symmetry forbids. Where it makes a site's atoms differ, the largest is given. An NQR line leaves out the hyperfine field of that order, which would split it.", "The remaining notes are on the crystal's structure and ground state.", "r²SCAN+U can choose the wrong magnetic order, or give one to a crystal that really has none."], "caution": "Some of these results are doubtful; see the notes after them.", "values": {"sites": {"Ag": {"Vzz_1e21_V_per_m2": -18.3, "asymmetry": 0.34}, "Co": {"Vzz_1e21_V_per_m2": 9.7, "asymmetry": 0.24, "Vzz_axis": "at 52° to its shortest bond (to F)", "isotope": "59Co", "quadrupole_coupling_size_MHz": 98.5, "highest_NQR_line_MHz": 21.0}, "F1": {"Vzz_1e21_V_per_m2": -9.17, "asymmetry": 0.87}, "F2": {"Vzz_1e21_V_per_m2": -8.73, "asymmetry": 0.8}, "F3": {"Vzz_1e21_V_per_m2": -7.11, "asymmetry": 0.14}}}, "structure": {"cell": {"a": 4.713, "b": 5.225, "c": 5.282, "alpha": 117.65, "beta": 92.86, "gamma": 90.95}, "sites": [["Ag", "1a", 0, 0, 0], ["Co", "2i", 0.4985, 0.6647, 0.3298], ["F", "2i", 0.2708, 0.9916, 0.3416], ["F", "2i", 0.275, 0.3387, 0.9862], ["F", "2i", 0.2795, 0.6357, 0.6308]], "relaxed_in": "r²SCAN+U (U = 2.3 eV on Co)", "starting_structure": "a calculated one from the Alexandria database"}, "ground_state": {"method": "r²SCAN+U", "program": "dft", "energy_above_hull_meV_per_atom": 38, "magnetic_order": "antiferromagnetic"}, "notes_on_the_results": {"notes": ["By Löwdin's projections, Co's d orbitals hold 7.13 electrons, and dxy + dx²−y² − (dxz + dyz)/2 − dz² is +0.31, with z along the axis of Vzz. These counts move charge from anions to cations, so they compare only between sites with like neighbours, and to about 0.03 electron. A positive imbalance makes Vzz more positive, but uneven p orbitals, which aren't counted, often outweigh it.", "Where the asymmetry is near 1, Vzz's sign and axis say little.", "The remaining notes are on the crystal's structure and ground state.", "The crystal's relaxation began in space group P-31m with 9 atoms in the primitive cell, and didn't keep that symmetry.", "The electrons with a U may settle in several states, and this is the lowest that a search found in this cell.", "The crystal has moments on Ag, which has no U, and in our tests on such compounds so narrow a gap in r²SCAN+U was typically a seventh of HSE06's."]}, "run_times": {"this_property": ["r²SCAN+U single point with electric field gradients (18 atoms, 384 k-points, spin-polarised): 75 s on 16 vCPUs (AMD EPYC).", "r²SCAN+U single point (18 atoms, 384 k-points, spin-polarised): 83 s on 16 vCPUs (AMD EPYC).", "Together these used 42 vCPU-minutes."]}}